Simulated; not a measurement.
{"material": "amorphous Si₇₁Al₁₅B₁₄ oxide", "family": "silicate glasses and oxynitrides", "design": {"base": "Si", "second": "B", "second_percent": 14, "third": "Al", "third_percent": 15, "fourth": null, "fourth_percent": 0, "nitrogen": 0}, "nominal_atomic_percent": {"Al": 5.25, "B": 4.9, "O": 64.97, "Si": 24.87}, "method": "One cell of this glass, which learned potentials quenched from the melt and DFT then relaxed. One cell's values scatter about the glass's. Springs kept the hot anions from pairing. So fast a quench leaves more disorder than a real glass has, and the composition may really crystallise or unmix. VASP then calculated the cells in r²SCAN+rVV10 at one k-point, without spin. A cell counts as relaxed if no force is over 0.15 eV/Å. A learned potential proposes how the ions follow a strain or a field, and directions in which it slides are pinned. That can leave one cell's modulus a fifth too high. The moduli are Voigt's averages, an upper bound. Neighbours are counted within 1.32 times the cation's usual distance to its three nearest anions, and their means are over the cations. The mean bond length averages each kind of bond's median. The formation energy is from the elements' crystals and molecules, whose runs had their own cutoff and k-meshes, with no correction. The electrons' responses are plain r²SCAN's. The spectrum is of independent electrons on a finer mesh, with the empty bands raised by HSE06's shift. Tauc's line is fitted where α is 30,000 to 200,000 per cm, and no gap is given where it ends well below the cells' lowest transitions. The index is at 633 nm, from ε∞ in a finite field, with that spectrum's dispersion.", "check_against_measurements": {"summary": "Against measurements on dense films and bulk glasses of oxides and oxynitrides, this method's mean error, and its root-mean-square error in a change, were: density 1% low and 5% (45 cases); Young's modulus 18% low and 21% (29 cases); index 1% high and 3% (34 cases); dielectric constant κ 3% low and 37% (76 cases); Tauc gap 13% low and 23% (31 cases, and 1 with no value). Over amorphous materials of all sorts, they were 1% high and 2% for 50 bond lengths, and 1% high and 13% for 53 coordination numbers. No formation energy or thermal conductivity was compared.", "properties": {"density": {"bar": "met", "least_change_taken_as_resolved": "12%"}, "Young's modulus": {"bar": "missed, with an error in a change of 21% (23% among films), against a bar of 11% and 64% for predicting no change", "least_change_taken_as_resolved": "26%"}, "refractive index": {"bar": "missed, with an error in a change of 4.1% among films, against a bar of 3.5% and 19% for predicting no change", "least_change_taken_as_resolved": "7%"}, "dielectric constant κ": {"bar": "missed, with an error in a change of 37% (45% among films), against a bar of 15% and 90% for predicting no change", "least_change_taken_as_resolved": "45%"}, "Tauc gap": {"bar": "missed, with an error in a change of 23%, against a bar of 9% and 39% for predicting no change", "least_change_taken_as_resolved": "26%"}, "mean bond length": {"bar": "missed, with an error in a change of 2.7% among films, against a bar of 2% and 22% for predicting no change", "least_change_taken_as_resolved": "4%"}, "mean coordination number": {"bar": "missed, with an error in a change of 13% (15% among films), against a bar of 10% and 69% for predicting no change", "least_change_taken_as_resolved": "17%"}}}, "atoms_in_the_cell": {"Al": 5, "B": 5, "O": 63, "Si": 24}, "density_g_per_cm3": 2.315, "youngs_modulus_gpa": 64.191, "mean_coordination": 3.824, "mean_bond_length_angstrom": 1.603, "formation_energy_ev_per_atom": -2.932, "bulk_modulus_gpa": 47.068, "shear_modulus_gpa": 25.218, "failures": [], "structure_from_the_learned_potential": {"cubic_cell_side_angstrom": 11.048, "positions_angstrom": {"Al": [[9.49, 0.032, 7.503], [4.431, 4.564, 10.489], [6.727, 10.661, 9.277], [3.677, 6.376, 5.26], [0.971, 7.203, 1.581]], "B": [[8.995, 10.642, 4.753], [10.881, 8.978, 10.708], [5.719, 2.48, 7.165], [2.957, 9.772, 7.449], [2.603, 2.509, 9.242]], "O": [[6.857, 5.995, 7.272], [1.819, 2.755, 6.469], [2.093, 7.038, 5.144], [8.499, 4.675, 5.69], [7.836, 4.923, 9.396], [4.376, 2.607, 6.983], [5.855, 4.058, 0.342], [4.913, 8.112, 1.334], [3.53, 4.708, 5.651], [8.192, 7.25, 5.365], [4.317, 6.473, 3.388], [1.041, 1.536, 3.629], [6.36, 1.389, 6.607], [11.0, 5.477, 5.235], [3.619, 10.918, 0.061], [9.831, 2.153, 2.337], [1.177, 3.313, 0.379], [8.375, 11.031, 5.987], [10.335, 4.594, 10.056], [3.542, 9.983, 6.232], [5.189, 5.422, 9.19], [5.407, 0.757, 9.363], [8.691, 6.251, 0.465], [2.401, 7.909, 2.114], [4.786, 1.956, 1.227], [2.479, 3.391, 2.508], [3.471, 3.353, 9.667], [0.303, 8.398, 9.561], [0.913, 5.512, 1.768], [9.912, 0.414, 4.259], [10.338, 10.261, 10.686], [0.353, 7.222, 7.19], [3.152, 0.634, 2.539], [9.161, 7.14, 2.903], [10.764, 1.203, 7.366], [3.451, 2.232, 4.577], [10.222, 3.002, 4.752], [10.965, 8.298, 0.819], [7.134, 2.454, 2.235], [6.228, 5.517, 4.795], [7.473, 8.499, 1.531], [10.509, 3.794, 7.182], [4.102, 9.058, 3.728], [3.663, 9.923, 8.617], [6.752, 10.008, 7.689], [6.8, 6.101, 2.295], [5.236, 4.038, 2.889], [5.596, 10.55, 1.753], [6.453, 3.426, 7.805], [1.172, 2.987, 8.905], [2.698, 1.185, 9.044], [10.385, 1.845, 10.217], [10.736, 8.004, 4.753], [8.667, 9.482, 4.166], [3.22, 5.113, 0.592], [1.642, 9.455, 7.491], [4.715, 7.656, 5.838], [6.434, 9.501, 10.5], [8.42, 0.91, 0.545], [5.926, 10.102, 5.207], [8.648, 3.603, 0.55], [10.077, 9.491, 7.521], [8.534, 0.292, 9.074]], "Si": [[0.138, 3.242, 10.239], [1.993, 4.387, 1.326], [4.305, 0.44, 1.419], [2.555, 1.961, 3.268], [3.311, 3.148, 5.9], [6.51, 4.939, 8.454], [7.442, 5.89, 5.8], [10.045, 4.281, 5.706], [10.532, 1.81, 3.741], [0.585, 6.927, 5.603], [9.473, 0.53, 10.43], [4.573, 9.159, 5.286], [0.511, 2.583, 7.367], [6.689, 10.882, 6.377], [8.816, 4.882, 10.639], [3.914, 0.185, 9.537], [8.507, 2.28, 1.436], [6.101, 9.193, 0.977], [5.773, 3.144, 1.636], [9.187, 7.953, 4.309], [5.693, 5.511, 3.285], [0.32, 8.657, 7.952], [8.031, 7.003, 1.742], [3.903, 7.937, 2.587]]}}, "structure_relaxed_by_dft": {"cubic_cell_side_angstrom": 11.03, "positions_angstrom": {"Al": [[9.471, 0.03, 7.486], [4.412, 4.574, 10.475], [6.719, 10.642, 9.251], [3.682, 6.365, 5.243], [0.942, 7.186, 1.602]], "B": [[8.98, 10.622, 4.737], [10.865, 8.965, 10.69], [5.712, 2.479, 7.165], [2.944, 9.758, 7.425], [2.598, 2.514, 9.234]], "O": [[6.841, 5.998, 7.265], [1.816, 2.757, 6.462], [2.096, 7.02, 5.131], [8.481, 4.671, 5.681], [7.823, 4.927, 9.381], [4.365, 2.596, 6.989], [5.841, 4.064, 0.339], [4.905, 8.096, 1.324], [3.534, 4.699, 5.644], [8.169, 7.245, 5.348], [4.312, 6.463, 3.378], [1.043, 1.533, 3.624], [6.358, 1.391, 6.602], [10.984, 5.464, 5.217], [3.63, 10.874, 0.064], [9.815, 2.147, 2.325], [1.176, 3.302, 0.393], [8.36, 11.008, 5.975], [10.327, 4.592, 10.037], [3.541, 9.979, 6.211], [5.17, 5.432, 9.179], [5.402, 0.76, 9.341], [8.689, 6.244, 0.464], [2.388, 7.88, 2.099], [4.782, 1.948, 1.201], [2.482, 3.385, 2.52], [3.453, 3.378, 9.644], [0.315, 8.388, 9.545], [0.891, 5.497, 1.793], [9.896, 0.416, 4.255], [10.319, 10.248, 10.661], [0.355, 7.194, 7.184], [3.156, 0.63, 2.536], [9.163, 7.12, 2.899], [10.745, 1.196, 7.355], [3.46, 2.215, 4.58], [10.204, 2.997, 4.739], [10.941, 8.287, 0.824], [7.118, 2.455, 2.237], [6.204, 5.506, 4.794], [7.465, 8.479, 1.537], [10.487, 3.787, 7.173], [4.091, 9.044, 3.709], [3.65, 9.905, 8.597], [6.724, 9.983, 7.667], [6.803, 6.075, 2.298], [5.215, 4.025, 2.885], [5.602, 10.531, 1.763], [6.445, 3.429, 7.803], [1.167, 2.977, 8.895], [2.699, 1.188, 9.046], [10.363, 1.844, 10.202], [10.72, 7.996, 4.757], [8.652, 9.465, 4.145], [3.21, 5.11, 0.609], [1.632, 9.437, 7.458], [4.714, 7.651, 5.822], [6.43, 9.492, 10.483], [8.389, 0.905, 0.538], [5.921, 10.094, 5.178], [8.633, 3.595, 0.541], [10.053, 9.469, 7.502], [8.512, 0.291, 9.049]], "Si": [[0.141, 3.237, 10.231], [1.983, 4.381, 1.345], [4.309, 0.433, 1.418], [2.558, 1.952, 3.273], [3.311, 3.138, 5.898], [6.494, 4.944, 8.448], [7.422, 5.885, 5.792], [10.026, 4.272, 5.694], [10.517, 1.804, 3.729], [0.589, 6.911, 5.596], [9.45, 0.527, 10.409], [4.568, 9.154, 5.265], [0.509, 2.577, 7.358], [6.679, 10.866, 6.359], [8.807, 4.878, 10.617], [3.91, 0.176, 9.522], [8.488, 2.275, 1.431], [6.1, 9.176, 0.977], [5.758, 3.14, 1.628], [9.176, 7.942, 4.301], [5.682, 5.496, 3.278], [0.318, 8.638, 7.937], [8.029, 6.984, 1.742], [3.889, 7.92, 2.572]]}}, "run_times": ["melt and quench on the learned potential PET-MAD-S 1.6 (with VASP's single points, to correct its pressure), 6 runs (97 to 100 atoms): 7,512 to 8,473 s each on 4 vCPUs (AMD EPYC).", "r²SCAN+rVV10 relaxation in VASP, 6 runs (97 to 100 atoms): 261 to 534 s each on 16 vCPUs (AMD EPYC, Intel Xeon).", "r²SCAN response to a field in VASP, 4 runs (100 atoms): 771 to 2,085 s each on 16 vCPUs (AMD EPYC, Intel Xeon).", "r²SCAN+rVV10 force constants in VASP, 4 runs (100 atoms): 481 to 674 s each on 16 vCPUs (AMD EPYC, Intel Xeon).", "r²SCAN+rVV10 elastic constants in VASP, 6 runs (97 to 100 atoms): 608 to 1,495 s each on 16 vCPUs (AMD EPYC, Intel Xeon).", "HSE06 levels in VASP, 4 runs (100 atoms): 131 to 244 s each on 16 vCPUs (AMD EPYC, Intel Xeon).", "r²SCAN optical spectrum in VASP, 4 runs (100 atoms): 560 to 792 s each on 16 vCPUs (AMD EPYC).", "r²SCAN response to a field in VASP (again, by damped steps, as the Born charges had missed their sum rule), 3 runs (100 atoms): 1,001 to 2,677 s each on 16 vCPUs (AMD EPYC, Intel Xeon)."]}